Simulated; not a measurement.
{"formula": "Sc6AlSb2", "space_group": "P-62m", "property": "electric field gradients and quadrupole couplings", "method": {"name": "r²SCAN", "program": "dft", "known_error": "In our tests on 74 crystals, none a known magnet or with a U, 83 quadrupole couplings lay typically 10% from the measured ones, but small ones can be far off, and in four salts with nearly degenerate d orbitals Fe's Mössbauer splittings were mostly 1.6 to 3 times too large."}, "notes": ["The gradients are for atoms at rest. Vzz is the tensor's principal value of largest size. A coupling is the size of eQVzz/h, for the isotope's tabulated quadrupole moment Q (Stone, IAEA, INDC(NDS)-0833, 2021). A site's number counts its element's sites in the structure's order.", "Spin–orbit coupling is left out, which can move the gradients at and beside Sb. In our tests it moved some heavy elements' by next to nothing, and Bi's in Bi₂Se₃ by over half.", "The gradients are those of the magnetic state, whose order, uneven filling of the orbitals or slight distortion can give a site a gradient or an asymmetry that the structure's symmetry forbids. Where it makes a site's atoms differ, the largest is given. An NQR line leaves out the hyperfine field of that order, which would split it.", "The remaining notes are on the crystal's structure and ground state.", "r²SCAN can give a metal moments that are too large, or that the real one lacks, and can choose the wrong order."], "caution": "Some of these results are doubtful; see the notes after them.", "values": {"sites": {"Sc1": {"Vzz_1e21_V_per_m2": -2.41, "asymmetry": 0.42, "isotope": "45Sc", "quadrupole_coupling_size_MHz": 12.8, "highest_NQR_line_MHz": 2.7}, "Sc2": {"Vzz_1e21_V_per_m2": 1.69, "asymmetry": 0.87, "isotope": "45Sc", "quadrupole_coupling_size_MHz": 8.99, "highest_NQR_line_MHz": 1.77}, "Al": {"Vzz_1e21_V_per_m2": -2.52, "asymmetry": 0.0, "isotope": "27Al", "quadrupole_coupling_size_MHz": 8.95, "highest_NQR_line_MHz": 2.68}, "Sb": {"Vzz_1e21_V_per_m2": 2.75, "asymmetry": 0.0, "Vzz_axis": "along c", "isotope": "121Sb", "quadrupole_coupling_size_MHz": 36.1, "highest_NQR_line_MHz": 10.8}}}, "structure": {"cell": {"a": 7.587, "c": 4.208}, "sites": [["Sc", "3f", 0.4058, 0, 0], ["Sc", "3g", 0.7581, 0, 0.5], ["Al", "1a", 0, 0, 0], ["Sb", "2d", "1/3", "2/3", 0.5]], "relaxed_in": "r²SCAN", "starting_structure": "a calculated one from the Alexandria database"}, "ground_state": {"method": "r²SCAN", "program": "dft", "energy_above_hull_meV_per_atom": 28, "magnetic_order": "ferromagnetic"}, "notes_on_the_results": {"notes": ["By Löwdin's projections, Sb's p orbital along the axis of Vzz holds 1.38 electrons, and the two across it 1.39 each on average. These counts move charge from anions to cations, so they compare only between sites with like neighbours, and to about 0.03 electron. In our tests an imbalance of under 0.2 electron followed the gradient poorly.", "At Sc1, Sc2 and Al, a coarser mesh of k-points may change the gradient by up to a quarter, or by 0.04 × 10²¹ V/m² where it is small.", "Where the asymmetry is near 1, Vzz's sign and axis say little."]}, "run_times": {"this_property": ["r²SCAN single point with electric field gradients, 2 runs (9 atoms, spin-polarised): 46 s (1,215 k-points) and 99 s (2,420 k-points) on 16 vCPUs (AMD EPYC).", "r²SCAN single point (9 atoms, 576 k-points, spin-polarised): 99 s on 4 vCPUs (AMD EPYC).", "Together these used 45 vCPU-minutes."]}}